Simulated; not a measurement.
{"formula": "MnO2", "space_group": "C2/m", "property": "surface energy and band edges", "of": {"face": "(0 0 1)", "terminations": ["O, with O at 0.11 Å and Mn at 0.86 Å beneath it as cut", "O, with Mn at 0.84 Å beneath it as cut"]}, "method": {"name": "r²SCAN+U (U = 1.7 eV on Mn) on a slab, with HSE06 for the band edges that are marked so", "program": "dft", "known_error": "Magnets with a gap are untested, and on ten faces of other crystals ionisation energies were on average 0.8 eV too low in r²SCAN and 0.4 eV off in HSE06, and up to 1.7 and 1.1 too low. No slab in those tests had a U."}, "notes": ["The slab was started in the crystal's magnetic order, and no other was tried at the face.", "The band edges are the crystal's own, and leave out the face's states in the gap, which either side may hold.", "The moments are sizes, for each element's outermost atoms, however deep those lie. Each is within a sphere whose radius is about 0.4 of its atom's shortest bond, so a change in that bond at the face changes the value by that alone.", "The cut breaks 10.2 Mn–O (1.89 Å) bonds per nm², for the two new faces together.", "The slab's two sides differ, so its energy and stress are their means, and any pair of numbers is in the order of the terminations.", "With a U, the d or f electrons at a face may have several states, and no other was sought.", "The slab is bare and stoichiometric. A learned potential (PET-OMat) chose its cut and starting positions, from which r²SCAN+U relaxed it, with its middle held. A reconstruction may have been missed.", "The remaining notes are on the crystal's structure and ground state.", "In our tests on oxides, the gap in r²SCAN with a U missed measured ones by 0.5 eV on average, and was about as often too wide as too narrow.", "r²SCAN+U can choose the wrong magnetic order, or give one to a crystal that really has none."], "values": {"mean_surface_energy_J_per_m2": 1.09, "ionisation_energy_eV": [7.89, 7.78], "electron_affinity_eV": [6.73, 6.63], "ionisation_energy_hse06_eV": [8.88, 8.76], "electron_affinity_hse06_eV": [6.53, 6.42], "filled_surface_states_above_valence_top_eV": 0.2, "empty_surface_states_below_conduction_bottom_eV": 0.3, "mean_tensile_surface_stress_averaged_over_directions_N_per_m": 0.6, "outer_atoms_move_out_from_slab_middle_A": [{"O": 0.0}, {"O": 0.03}], "moment_within_spheres_of_topmost_atoms_μB": [{"Mn": 2.61}, {"Mn": 2.55}], "their_moment_within_spheres_in_the_crystal_μB": [{"Mn": 2.6}, {"Mn": 2.52}]}, "measured": ["Measured on MnO2 (β, P42/mnm): electron affinity 5.29 eV (pyrolytic, high vacuum after heat treatment).", "Measured on MnO2 (β, P42/mnm): electron affinity 5.29 eV (pyrolytic, n-type, high vacuum after heat treatment)."], "structure": {"cell": {"a": 13.619, "b": 2.87, "c": 4.467, "beta": 92.57}, "sites": [["Mn", "2a", 0, 0, 0], ["Mn", "4i", 0.3412, 0, 0.4788], ["O", "4i", 0.0994, 0, 0.3104], ["O", "4i", 0.2281, 0, 0.7148], ["O", "4i", 0.4378, 0, 0.1873]], "relaxed_in": "r²SCAN+U (U = 1.7 eV on Mn)", "starting_structure": "a calculated one from the Materials Project", "slab": {"atoms": 45, "thickness_A": 22.3, "surface_cell": {"a": 2.87, "b": 6.96, "gamma": 78.1}}}, "ground_state": {"method": "r²SCAN+U", "program": "dft", "energy_above_hull_meV_per_atom": 0, "magnetic_order": "ferrimagnetic"}, "run_times": {"this_property": ["The learned potential PET-OMat, first guess at the structure, which DFT may not use (9 atoms): 9 s on 4 vCPUs (AMD EPYC).", "The learned potential PET-OMat, screening and relaxations of candidate slabs, 3 runs (at most 96 atoms): from 88 s (1 face) to 7.6 min (14 faces) on 16 vCPUs (AMD EPYC), summing to 11 min.", "r²SCAN+U relaxation in a fixed cell, 7 runs (spin-polarised, cell with vacuum): from 37 s (27 atoms, 12 k-points, 7 steps) to 3.0 min (45 atoms, 65 k-points, 6 steps) on 16 vCPUs (Intel Xeon), summing to 9.6 min.", "r²SCAN+U single point, 11 runs (spin-polarised): from 7 s (9 atoms, 400 k-points) to 6.5 min (45 atoms, 133 k-points, cell with vacuum) on 16 vCPUs, summing to 20 min.", "r²SCAN+U single point, 3 runs (spin-polarised): from 24 s (9 atoms, 126 k-points) to 56 s (27 atoms, 12 k-points, cell with vacuum) on 4 vCPUs (Intel Xeon), summing to 1.9 min.", "HSE06 single point with band energies (9 atoms, 100 k-points, bands at 6 k-points, spin-polarised): 23 s on 16 vCPUs (AMD EPYC).", "r²SCAN+U single point with band energies (9 atoms, 100 k-points, bands at 1 k-point, spin-polarised): 9 s on 4 vCPUs (Intel Xeon).", "r²SCAN+U single point with band energies, 2 runs (45 atoms, bands at 44 k-points, spin-polarised, cell with vacuum): 2.6 min (40 k-points) and 4.0 min (50 k-points) on 16 vCPUs (Intel Xeon).", "HSE06 single point, 3 runs (27 atoms, spin-polarised, cell with vacuum): from 2.3 min (12 k-points) to 9.4 min (21 k-points) on 16 vCPUs (Intel Xeon), summing to 14 min.", "Together these used 17 vCPU-hours.", "These runs were for 3 cuts of its faces together."]}}